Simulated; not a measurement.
{"formula": "Ca2OsO6", "space_group": "P4_2/mnm", "property": "Mössbauer parameters", "of": {"nucleus": "189Os"}, "method": {"name": "r²SCAN", "program": "dft", "known_error": "These runs use's own PAW data, which differ from the ground state's."}, "notes": ["The parameters are for atoms at rest. Velocities are for the γ ray of 36.2 keV. The coupling is eQVzz, for the ground level's tabulated quadrupole moment Q of +860 mb (Stone, IAEA, INDC(NDS)-0833, 2021).", "The isomer shift is against a source of ¹⁸⁹Ir, from the density at the nucleus by a straight line that is fitted to the measured shifts of 5 sites. So few sites, none of them in an alloy, make the known error itself unsure, and three of them are complex ions, which we calculated in salts of our own choice. We haven't compared this nucleus's calculated couplings with measured ones.", "Spin–orbit coupling is left out, which can move the gradients at and beside Os. In our tests it moved some heavy elements' by next to nothing, and Bi's in Bi₂Se₃ by over half.", "The remaining notes are on the crystal's structure and ground state.", "The gap in r²SCAN is typically 20 to 30% too narrow, by our tests."], "structure": {"cell": {"a": 5, "c": 9.883}, "sites": [["Ca", "4e", 0, 0, 0.3319], ["Os", "2a", 0, 0, 0], ["O", "4f", 0.2605, 0.2605, 0], ["O", "8j", 0.3194, 0.3194, 0.3649]], "relaxed_in": "r²SCAN", "starting_structure": "a calculated one from the Open Quantum Materials Database"}, "values": {"sites": {"Os": {"isomer_shift_mm_per_s": -2.76, "quadrupole_coupling_mm_per_s": -3.8, "Vzz_1e21_V_per_m2": -5.34, "asymmetry": 0.5, "Vzz_axis": "at right angles to c (towards a neighbouring O)"}}}, "ground_state": {"method": "r²SCAN", "program": "dft", "energy_above_hull_meV_per_atom": 0, "magnetic_order": "none"}, "notes_on_the_results": {"notes": ["By Löwdin's projections in the DFT code, Os's d orbitals hold 5.33 electrons, and dxy + dx²−y² − (dxz + dyz)/2 − dz² is −0.04, with z along the axis of Vzz. These counts move charge from anions to cations, so they compare only between sites with like neighbours, and to about 0.03 electron. A positive imbalance makes Vzz more positive, but uneven p orbitals, which aren't counted, often outweigh it."]}, "run_times": {"this_property": ["r²SCAN single point with electric field gradients (18 atoms, 192 k-points): 16 s on 4 vCPUs (Intel Xeon).", "r²SCAN single point (18 atoms, 192 k-points): 33 s on 4 vCPUs (Intel Xeon).", "Together these used 3.3 vCPU-minutes."]}}